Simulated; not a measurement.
{"formula": "MnPt9Sb2", "space_group": "P4/mmm", "property": "electric field gradients and quadrupole couplings", "method": {"name": "r²SCAN", "program": "dft", "known_error": "These runs use the DFT code's usual PAW data, as the ground state did."}, "notes": ["The gradients are for atoms at rest. Vzz is the tensor's principal value of largest size. A coupling is the size of eQVzz/h, for the isotope's tabulated quadrupole moment Q (Stone, IAEA, INDC(NDS)-0833, 2021). A site's number counts its element's sites in the structure's order.", "Spin–orbit coupling is left out, which can move the gradients at and beside Pt and Sb. In our tests it moved some heavy elements' by next to nothing, and Bi's in Bi₂Se₃ by over half.", "The gradients are those of the magnetic state, whose order, uneven filling of the orbitals or slight distortion can give a site a gradient or an asymmetry that the structure's symmetry forbids. Where it makes a site's atoms differ, the largest is given. An NQR line leaves out the hyperfine field of that order, which would split it.", "The remaining notes are on the crystal's structure and ground state.", "r²SCAN can give a metal moments that are too large, or that the real one lacks, and can choose the wrong order."], "caution": "Some of these results are doubtful; see the notes after them.", "values": {"sites": {"Mn": {"Vzz_1e21_V_per_m2": 0.67, "asymmetry": 0.0, "isotope": "55Mn", "quadrupole_coupling_size_MHz": 5.34, "highest_NQR_line_MHz": 1.6}, "Pt1": {"Vzz_1e21_V_per_m2": -4.57, "asymmetry": 0.0, "Vzz_axis": "along c"}, "Pt2": {"Vzz_1e21_V_per_m2": -19.7, "asymmetry": 0.02, "Vzz_axis": "at right angles to c"}, "Pt3": {"Vzz_1e21_V_per_m2": -20.9, "asymmetry": 0.0, "Vzz_axis": "along c"}, "Pt4": {"Vzz_1e21_V_per_m2": -12.4, "asymmetry": 0.05, "Vzz_axis": "at right angles to c"}, "Sb": {"Vzz_1e21_V_per_m2": 2.03, "asymmetry": 0.0, "isotope": "121Sb", "quadrupole_coupling_size_MHz": 26.6, "highest_NQR_line_MHz": 7.99}}}, "structure": {"cell": {"a": 3.998, "c": 12.083}, "sites": [["Mn", "1a", 0, 0, 0], ["Pt", "1c", 0.5, 0.5, 0], ["Pt", "2e", 0, 0.5, 0.5], ["Pt", "2h", 0.5, 0.5, 0.3354], ["Pt", "4i", 0, 0.5, 0.1599], ["Sb", "2g", 0, 0, 0.3204]], "relaxed_in": "r²SCAN", "starting_structure": "a calculated one from the Alexandria database"}, "ground_state": {"method": "r²SCAN", "program": "dft", "energy_above_hull_meV_per_atom": 62, "magnetic_order": "ferromagnetic", "kind_of_order_is_decided_in_this_method": false}, "notes_on_the_results": {"notes": ["By Löwdin's projections in the DFT code, Pt2's d orbitals hold 9.09 electrons, and dxy + dx²−y² − (dxz + dyz)/2 − dz² is +0.03, with z along the axis of Vzz; Pt3's d orbitals hold 9.10 electrons, and dxy + dx²−y² − (dxz + dyz)/2 − dz² is −0.02, with z along the axis of Vzz; Pt4's d orbitals hold 9.08 electrons, and dxy + dx²−y² − (dxz + dyz)/2 − dz² is +0.02, with z along the axis of Vzz. These counts move charge from anions to cations, so they compare only between sites with like neighbours, and to about 0.03 electron. A positive imbalance makes Vzz more positive, but uneven p orbitals, which aren't counted, often outweigh it.", "The gradient at Pt1, Pt2, Pt3 and Pt4 is what is left of large parts that cancel.", "At Mn and Sb, a coarser mesh of k-points may change the gradient by up to a quarter, or by 0.04 × 10²¹ V/m² where it is small.", "We haven't compared a gradient at Pt1, Pt2, Pt3 and Pt4 with measurement, so the known error doesn't cover it.", "The remaining notes are on the crystal's structure and ground state.", "The magnetic order is undecided, since the lowest states are too close to rank with confidence."]}, "run_times": {"this_property": ["r²SCAN single point with electric field gradients (12 atoms, 968 k-points, spin-polarised): 88 s on 16 vCPUs (Intel Xeon).", "r²SCAN single point with electric field gradients on a coarser k-mesh as a check (12 atoms, 486 k-points, spin-polarised): 2.9 min on 4 vCPUs (Intel Xeon).", "r²SCAN single point (12 atoms, 512 k-points, spin-polarised): 32 s on 16 vCPUs (AMD EPYC).", "Together these used 44 vCPU-minutes."]}}